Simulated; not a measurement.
{"formula": "Na2Se", "space_group": "Fm-3m", "property": "relaxed structure and ground state", "method": {"name": "r²SCAN", "program": "dft", "in_general": "The crystal is relaxed with density functional theory in a plane-wave PAW code, using r²SCAN, a meta-GGA functional, with spin. DFT starts from a learned potential's guess (PET-MAD or PET-OMat) where that lies near the starting structure, and from the starting structure too where the guess goes far. A few collinear magnetic orders are tried wherever a moment survives, and the relaxation keeps the starting symmetry unless such an order lowers it. All this is at 0 K, for perfectly ordered crystals, without zero-point energy, spin–orbit coupling, a Hubbard U or long-range dispersion forces."}, "structure": {"cell": {"a": 6.781}, "sites": [["Na", "8c", 0.25, 0.25, 0.25], ["Se", "4a", 0, 0, 0]], "relaxed_in": "r²SCAN", "starting_structure": "a measured one from the Crystallography Open Database", "before_relaxation": {"space_group": "Fm-3m", "cell": {"a": 6.809}, "sites": [["Na", "8c", 0.25, 0.25, 0.25], ["Se", "4a", 0, 0, 0]]}}, "values": {"volume_Å3_per_atom": 25.98, "density_g_per_cm3": 2.66, "formation_energy_eV_per_atom": -1.266, "cohesive_energy_eV_per_atom": 2.83, "band_gap_eV": 2.67, "least_direct_gap_eV": 2.67, "magnetic_order": "none"}, "measured": ["Measured at an unlisted temperature: a = 6.809 Å (Zintl et al., Zeitschrift für Elektrochemie und angewandte physikalische Chemie 40, 588, 1934; COD 1011378). Cells that old were often given in kX units, and so may be 0.2% too short. The relaxed volume is 1.2% smaller."], "notes_on_the_results": {"notes": ["Relaxed Na₂Se: space group Fm-3m, 3 atoms in the primitive cell, 25.98 Å³ per atom, 2.66 g/cm³", "Neighbours: Na has 4 Se at 2.94 Å [NaSe₄ tetrahedron]. Se has 8 Na at 2.94 Å [SeNa₈ cube]. The shortest Na–Na distance is 3.39 Å.", "Formation energy: −1.266 eV per atom, from bcc Na (space group Im-3m) and trigonal Se (space group P3_121).", "Magnetism: no moments survive from a start with parallel spins.", "Band gap (r²SCAN): 2.67 eV, direct, at Γ."]}, "run_times": {"this_calculation": ["r²SCAN single point, 2 runs (3 atoms): 2 s (8×8×8 k-mesh) and 4 s (5×5×5 k-mesh, spin-polarised) on 4 vCPUs (Intel Xeon).", "r²SCAN relaxation (3 atoms, 5×5×5 k-mesh, 3 steps): 4 s on 4 vCPUs (Intel Xeon).", "r²SCAN single point with band energies, 2 runs (3 atoms, 5×5×5 k-mesh): 3 s (bands at 47 k-points) and 3 s (bands at 9 k-points) on 4 vCPUs (Intel Xeon).", "Together these used 64 vCPU-seconds."]}}